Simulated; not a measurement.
{"formula": "Pd6Cu2Ga", "space_group": "Fmmm", "property": "relaxed structure and formation energy", "method": {"name": "r²SCAN", "program": "dft", "known_error": "On alloys and other crystals with few anions or none in our tests, it missed measured formation enthalpies by 0.05 eV per atom and volumes by 1.5% on average. Its competing phases and elements may have used any of our builds. Put on one zero, their energies agreed within 0.13 meV per atom in nine of ten, but about one magnetic run in fifty ended in another state."}, "notes": ["A learned potential took the relaxation's first steps, and DFT finished it. No distortion of lower symmetry was looked for, except any that an order of spins or orbitals brings, so the crystal may be unstable against one.", "The hull is built from a list of measured and predicted phases of these elements, in the same method. Most of those were relaxed by a learned potential and then loosely by DFT, which in a few left the potential's cell as it was.", "In our tests the cohesive energies of 22 transition metals missed by 0.4 eV per atom on average, and a compound carries its elements' errors in proportion.", "The states at the Fermi level are averaged over about 0.1 eV.", "A label such as Pd1 counts that element's sites, in the structure's order.", "The formation energy is relative to fcc Pd (ferromagnetic in r²SCAN, unlike the real metal; the moments lower that metal by about 10 meV per Pd atom), fcc Cu and α-Ga.", "Our list of phases has no other structure of this formula, so none was compared."], "values": {"formation_energy_eV_per_atom": -0.298, "energy_above_hull_meV_per_atom": 0, "cohesive_energy_eV_per_atom": 4.21, "band_gap_eV": 0.0, "states_at_fermi_level_per_eV_per_atom": 0.43, "unenhanced_sommerfeld_coefficient_mJ_per_K2_per_mol_of_atoms": 1.0, "density_g_per_cm3": 11.0, "volume_Å3_per_atom": 14.01, "magnetic_order": "none", "dimensions_of_bonding": 3, "is_polar": false, "nearest_neighbours_Å": {"Pd–Cu": 2.55, "Pd–Ga": 2.56}, "neighbours": {"Pd1": "2 Ga at 2.56 Å, 2 Cu at 2.61 Å and 8 Pd (2 at 2.79, 4 at 2.84 and 2 at 2.86 Å)", "Pd2": "3 Cu (1 at 2.55 and 2 at 2.60 Å), 1 Ga at 2.57 Å and 8 Pd at 2.78 to 2.89 Å", "Cu": "8 Pd (2 at 2.55, 4 at 2.60 and 2 at 2.61 Å), 2 Cu at 2.76 Å and 2 Ga at 2.91 Å [distorted cuboctahedron]", "Ga": "8 Pd (4 at 2.56 and 4 at 2.57 Å) and 4 Cu at 2.91 Å [distorted cuboctahedron]"}, "lowest_mixture_of_other_formulas": [{"formula": "Pd4CuGa", "space_group": "Cmmm", "share_of_atoms": 0.5, "formation_energy_eV_per_atom": -0.398, "structure_is_from": "OQMD"}, {"formula": "Pd6Cu5Ga", "space_group": "Cmmm", "share_of_atoms": 0.333, "formation_energy_eV_per_atom": -0.286, "structure_is_from": "OQMD"}, {"formula": "Pd", "share_of_atoms": 0.167}], "energy_above_that_mixture_meV_per_atom": -3}, "structure": {"cell": {"a": 4.053, "b": 10.286, "c": 12.094}, "sites": [["Pd", "8h", 0, 0.3478, 0], ["Pd", "16m", 0, 0.1574, 0.1648], ["Cu", "8i", 0, 0, 0.3275], ["Ga", "4a", 0, 0, 0]], "relaxed_in": "r²SCAN", "before_relaxation": {"source": "a calculated one from the Alexandria database", "space_group": "Fmmm", "cell": {"a": 4.086, "b": 10.427, "c": 12.271}, "sites": [["Pd", "8h", 0, 0.3475, 0], ["Pd", "16m", 0, 0.158, 0.1647], ["Cu", "8i", 0, 0, 0.3273], ["Ga", "4a", 0, 0, 0]]}}, "notes_on_the_results": {"notes": ["The relaxed crystal is itself among the listed phases, one from Alexandria.", "No lower state came from starting with parallel spins."]}, "run_times": {"relaxation_and_ground_state": ["The learned potential PET-MAD, first guess at the structure, which DFT may not use (9 atoms): 17 s on 4 vCPUs (AMD EPYC).", "r²SCAN single point, 5 runs (9 atoms): from 10 s (81 k-points, spin-polarised) to 22 s (768 k-points) on 4 vCPUs (AMD EPYC), summing to 80 s.", "r²SCAN relaxation (9 atoms, 324 k-points, 7 steps): 13 s on 16 vCPUs (AMD EPYC).", "r²SCAN single point with band energies (9 atoms, 375 k-points, bands at 345 k-points): 15 s on 16 vCPUs (AMD EPYC).", "Together these used 14 vCPU-minutes."]}}